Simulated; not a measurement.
{"formula": "Sr8Mn3RuO16", "space_group": "I4/mmm", "property": "relaxed structure and formation energy", "method": {"name": "r²SCAN+U (U = 1.7 eV on Mn)", "program": "dft", "known_error": "On oxides and halides with a U in our tests, it missed measured formation enthalpies by 0.03 eV per atom and volumes by 1% on average. Its competing phases and elements may have used one too. Put on one zero, their energies agreed within 0.13 meV per atom in nine of ten, but about one magnetic run in fifty ended in another state."}, "notes": ["A learned potential took the relaxation's first steps, and DFT finished it. No distortion of lower symmetry was looked for, except any that an order of spins or orbitals brings, so the crystal may be unstable against one.", "The hull is built from a list of measured and predicted phases of these elements, in the same method. Most of those were relaxed by a learned potential and then loosely by DFT, which in a few left the potential's cell as it was.", "The energies of the metals with a U, and of O₂, F₂ and Cl₂, each have a shift that is fitted to measured formation enthalpies.", "The states at the Fermi level are averaged over about 0.1 eV.", "A label such as Sr1 counts that element's sites, in the structure's order.", "The formation energy is relative to fcc Sr (ferromagnetic in r²SCAN, unlike the real metal; the moments lower that metal by about 8 meV per Sr atom), Mn's fitted energy, hcp Ru and O₂'s fitted energy.", "Our list of phases has no other structure of this formula, so none was compared.", "The calculation leaves out spin–orbit coupling, which is strong on Ru, and can change or remove the moments, and with them the order and any gap.", "r²SCAN+U can choose the wrong magnetic order, or give one to a crystal that really has none."], "caution": "Some of these results are doubtful; see the notes after them.", "structure": {"cell": {"a": 5.462, "c": 24.91}, "sites": [["Sr", "4e", 0, 0, 0.1793], ["Sr", "4e", 0, 0, 0.3194], ["Sr", "8g", 0, 0.5, 0.0741], ["Mn", "2a", 0, 0, 0], ["Mn", "4d", 0, 0.5, 0.25], ["Ru", "2b", 0, 0, 0.5], ["O", "4e", 0, 0, 0.0778], ["O", "4e", 0, 0, 0.4204], ["O", "8f", 0.25, 0.25, 0.25], ["O", "8g", 0, 0.5, 0.1717], ["O", "8h", 0.2511, 0.2511, 0]], "relaxed_in": "r²SCAN+U (U = 1.7 eV on Mn)", "before_relaxation": {"source": "a guess, made by putting other elements into another crystal's structure, and relaxing or resizing it with learned potentials", "space_group": "I4/mmm", "cell": {"a": 5.443, "c": 24.8}, "sites": [["Sr", "4e", 0, 0, 0.1793], ["Sr", "4e", 0, 0, 0.3193], ["Sr", "8g", 0, 0.5, 0.0742], ["Mn", "2a", 0, 0, 0], ["Mn", "4d", 0, 0.5, 0.25], ["Ru", "2b", 0, 0, 0.5], ["O", "4e", 0, 0, 0.0776], ["O", "4e", 0, 0, 0.4202], ["O", "8f", 0.25, 0.25, 0.25], ["O", "8g", 0, 0.5, 0.1719], ["O", "8h", 0.2462, 0.2462, 0]]}}, "values": {"formation_energy_eV_per_atom": -2.673, "energy_above_hull_meV_per_atom": 2, "band_gap_eV": 0.0, "states_at_fermi_level_per_eV_per_atom": 0.04, "unenhanced_sommerfeld_coefficient_mJ_per_K2_per_mol_of_atoms": 0.09, "density_g_per_cm3": 5.47, "volume_Å3_per_atom": 13.27, "magnetic_order": "antiferromagnetic", "kind_of_order_is_decided_in_this_method": false, "net_moment_μB_per_formula_unit": 0.0, "dimensions_of_bonding": 3, "is_polar": false, "nearest_neighbours_Å": {"Ru–O": 1.92, "Mn–O": 1.93, "Sr–O": 2.43}, "neighbours": {"Sr1, Sr2 and Sr3": "9 O at 2.43 to 2.74 Å", "Mn1 and Mn2": "6 O at 1.93 to 1.95 Å [MnO₆ octahedron]", "Ru": "6 O (4 at 1.92 and 2 at 1.98 Å) [RuO₆ octahedron]", "O1": "1 Mn at 1.94 Å and 5 Sr (1 at 2.53 and 4 at 2.73 Å)", "O2": "1 Ru at 1.98 Å and 5 Sr (1 at 2.51 and 4 at 2.73 Å)", "O3": "2 Mn at 1.93 Å (180° apart) and 4 Sr (2 at 2.59 and 2 at 2.61 Å)", "O4": "1 Mn at 1.95 Å and 5 Sr (1 at 2.43 and 4 at 2.74 Å)", "O5": "1 Ru at 1.92 Å, 1 Mn at 1.94 Å (Ru–O–Mn 180°) and 4 Sr at 2.67 Å"}, "shortest_distances_of_other_pairs_Å": {"Sr–Mn": 3.23, "Sr–Ru": 3.3, "Sr–Sr": 3.49, "Mn–Mn": 3.86, "Mn–Ru": 3.86}, "lowest_mixture_of_other_formulas": [{"formula": "Sr6Mn2RuO12", "space_group": "C2/m", "share_of_atoms": 0.75, "formation_energy_eV_per_atom": -2.653, "structure_is_by_analogy": true}, {"formula": "Sr2MnO4", "space_group": "I4/mmm", "share_of_atoms": 0.25, "formation_energy_eV_per_atom": -2.74, "structure_is_from": "the Materials Project"}], "energy_above_that_mixture_meV_per_atom": 2}, "notes_on_the_results": {"notes": ["Through its 9 O, Sr1 shares faces with 5 Sr and 4 Mn, edges with 4 Sr, and corners with 8 Sr and 1 Mn. Through its 9 O, Sr2 shares faces with 5 Sr and 4 Mn, edges with 4 Sr, and corners with 8 Sr and 1 Ru. Through its 9 O, Sr3 shares faces with 5 Sr, 2 Mn and 2 Ru, edges with 4 Sr, and corners with 8 Sr and 1 Mn. Through its 6 O, Mn1 shares faces with 8 Sr, and corners with 2 Sr and 4 Ru. Through its 6 O, Mn2 shares faces with 8 Sr, and corners with 2 Sr and 4 Mn (Mn–O–Mn 180°). Through its 6 O, Ru shares faces with 8 Sr, and corners with 2 Sr and 4 Mn.", "The relaxed crystal is itself among the listed phases, one built by analogy with a form of Sr₈Rh₃RuO₁₆.", "The magnetic order is undecided, since the lowest states are too close to rank with confidence.", "In its magnetic order, a distortion strains the crystal by up to 0.9%, which is averaged out in the structure that is given. Before that averaging, Mn1 has 6 O (2 at 1.91, 2 at 1.94 and 2 at 1.96 Å); Mn2 has 6 O (2 at 1.91 and 4 at 1.95 Å).", "Occupations of the d shells' natural orbitals, out of 1 for each spin, with U = 1.7 eV on Mn: Mn1, majority 1.00, 0.99 × 2, 0.75, 0.49 and minority 0.28, 0.20, 0.12, 0.11 × 2; Mn2, majority 0.99 × 3, 0.61, 0.48 and minority 0.30, 0.26, 0.13 × 3.", "The electrons with a U may settle in several states, and this is the lowest that a search found in this cell.", "The crystal comes out as a metal with its U, which suits insulators: a U favours moments, and an order of charges or orbitals that would open a gap can be missed."]}, "run_times": {"relaxation_and_ground_state": ["The learned potential PET-OMat, first guess at the structure, which DFT may not use (28 atoms): 14 s on 4 vCPUs (AMD EPYC).", "r²SCAN+U single point, 6 runs (28 atoms, 25 k-points, spin-polarised): 21 to 44 s each on 4 vCPUs (AMD EPYC), summing to 3.1 min.", "r²SCAN+U single point, 21 runs (spin-polarised): from 10 s (28 atoms, 64 k-points, light settings) to 2.5 min (56 atoms, 128 k-points) on 16 vCPUs (AMD EPYC), summing to 12 min.", "r²SCAN+U search for the lowest filling of the orbitals, 2 runs (spin-polarised, light settings): 63 s (56 atoms, 6 k-points) and 1.7 min (28 atoms, 9 k-points) on 4 vCPUs (AMD EPYC).", "r²SCAN+U relaxation, 6 runs (spin-polarised): from 29 s (28 atoms, 100 k-points, 5 steps) to 5.1 min (56 atoms, 75 k-points, 8 steps) on 16 vCPUs (AMD EPYC), summing to 15 min.", "r²SCAN+U single point (28 atoms, 64 k-points, light settings): 29 s on 4 vCPUs (AMD EPYC).", "r²SCAN+U single point with band energies (56 atoms, 128 k-points, bands at 62 k-points, spin-polarised): 4.2 min on 16 vCPUs (AMD EPYC).", "Together these used 8.8 vCPU-hours."]}}